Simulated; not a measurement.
{"step": "CH2NH* → CHNH* + H*", "face": "Mo(111)", "about": "Part of a network of reactions for the thermal atomic layer deposition of Mo on itself. The slab was cut from the crystal at rev-vdW-DF2's lattice (a = 3.149 Å), and is 9.7 Å thick, with its lowest 50% of atoms held. In rev-vdW-DF2 its surface energy is 8% above that of the lowest face that was tried, (110). In rev-vdW-DF2's tests of this slab with Cl, CO and an adatom, a finer k-mesh than the energies' moved an energy of adsorption by up to 0.03 eV (1.5%), a wider cell (where the site was the same) by 0.010 eV (0.6%), and more held layers by 0.06 eV (3.7%), where the percentages are of those energies' mean size.", "method": "Plane-wave PAW DFT in our DFT code. rev-vdW-DF2 made the structures and vibrations, from starts that learned potentials proposed, and r²SCAN+rVV10, optB88-vdW and RPBE are single points on those structures. optB88-vdW is close kin to rev-vdW-DF2, so their agreement shows little, and RPBE has no dispersion, so it binds large fragments too weakly. A star marks what is adsorbed. Each fragment is alone in its cell on a clean face, where a film that grows is crowded and rough. Energies are electronic, with no zero-point energy unless they say so. The slab is Mo84, with its lowest 42 atoms held, in a cell of 1.20 nm² by 25 Å, with a dipole correction. Its k-mesh is 2×2 shifted for structures and 3×3 shifted for energies, which are extrapolated from a Gaussian smearing of 0.2 eV. Each energy had a search for lower electronic states. rev-vdW-DF2's also tested for a magnet, and the other methods have spin only where it found one. Wavenumbers are with the slab held still, so by the reduced mass the stretch of a bond to one of its atoms is too low, by up to about half where that atom is much the lighter. Reactants and products are each at their lowest found, and apart, from runs that aren't among those timed here. Free molecules and solids were relaxed in rev-vdW-DF2 too, in cells and meshes of their own, and each method has one cutoff for them and the slab. Atoms count as bonded within 1.22 times the sum of their covalent radii plus 0.1 Å, and hollows of different stacking aren't told apart.", "search": "The learned potential PET-MAD began 18 scans and 40 guesses with the bonds half made, and refined the lowest, which it also tried at 24 other places. Another learned potential climbed from 32 copies of the lowest tops. DFT tried 2 of the lowest paths, and a lower one may exist. Moves between sites and conformers are taken to be faster than the step. One calculator jumped between all these structures, which is the likely cause of any warning on its trajectory's energy.", "known_errors": ["Against 15 barriers of small molecules on Ru, Rh, Ir and NiAl, derived from measurements (three are those of functionals that match molecular beams, one of them RPBE), the mean absolute error was 0.41 eV (46% of the mean size) in rev-vdW-DF2, 0.50 (55%) in r²SCAN+rVV10, 0.35 (39%) in optB88-vdW and 0.16 (18%) in RPBE. On average rev-vdW-DF2 put the 7 from the gas 0.56 eV (77%) too low, the 5 splittings on the surface 0.29 eV (31%) too low and the 3 recombinations 0.28 eV (22%) too high. In rev-vdW-DF2, 29 differences between them of over 0.2 eV (0.87 on average) were 58% off, and 86% had the right sign. So rev-vdW-DF2 missed our pass mark (0.2 eV and 25%, with differences under 50% off and 85% right in sign). RPBE met it. Trends between faces are barely tested. No measured case had a halogen, a precursor or a large ligand, or was on Mo or a silicide.", "A random 162 steps were searched again on PET-MAD alone, about three times as hard and from another seed. In rev-vdW-DF2 its top was over 0.1 eV lower (about 14% of a typical barrier) in 24, and that much higher in 11. Only 10 of the lower ones were converged saddles that lead to the products, and those were at most 0.5 eV lower.", "As a test of the program alone, VASP made r²SCAN+rVV10 single points on the same structures for 1099 steps of smaller fragments without spin. Its barriers differed from our DFT code's by a mean 0.004 eV (0.6% of their mean size), and by at most 0.03."], "outcome": "The top is a saddle that was converged on DFT's forces, with a negative curvature along its mode. DFT relaxations from its two sides gave the structures before and after it. Those could stop at 0.05 eV/Å, so either may be a shelf and no true minimum.", "top_above_the_reactants_eV": {"rev-vdW-DF2": 0.56, "r²SCAN+rVV10": 0.57, "optB88-vdW": 0.61, "RPBE": 0.6, "range": "0.05 eV, 9% of their mean size (0.05 eV without RPBE)"}, "top_above_the_free_molecule_eV": {"rev-vdW-DF2": -1.82, "r²SCAN+rVV10": -2.05, "optB88-vdW": -1.72, "RPBE": -1.0, "range": "1.05 eV, 64% of their mean size (0.33 eV without RPBE)", "signs": "agree"}, "reaction_energy_eV": {"rev-vdW-DF2": -0.07, "r²SCAN+rVV10": -0.14, "optB88-vdW": 0.03, "RPBE": 0.17, "range": "0.31 eV, 302% of their mean size (0.17 eV without RPBE)", "signs": "differ, but only by RPBE's"}, "rates": {"about": "By transition-state theory, at kT/h over the highest in free energy of the top and the two sides, with no tunnelling, diffusion or count of equivalent paths. Where two fragments meet, a constant is per site, and is to be multiplied by both coverages. The adsorbate's atoms vibrate harmonically on a rigid slab, with imaginary modes and those under 50 cm⁻¹ raised to that, which understates the entropy of what is loosely bound.", "°C": [200, 300, 400], "forward": {"rev-vdW-DF2_zero_point_change_to_the_top_eV": -0.15, "rev-vdW-DF2_prefactor_over_the_top_at_300_°C_per_s": "7.6e+12", "log10_rate_constant_per_s": {"rev-vdW-DF2": [8.5, 9.3, 9.9], "r²SCAN+rVV10": [8.4, 9.3, 9.8], "optB88-vdW": [8.0, 8.9, 9.5], "RPBE": [8.1, 8.9, 9.6], "range": [0.5, 0.4, 0.4], "range_without_RPBE": [0.5, 0.4, 0.4]}}, "backward": {"rev-vdW-DF2_zero_point_change_to_the_top_eV": 0.03, "rev-vdW-DF2_prefactor_over_the_top_at_300_°C_per_s": "4.9e+12", "log10_rate_constant_per_s": {"rev-vdW-DF2": [5.6, 6.9, 7.7], "r²SCAN+rVV10": [4.8, 6.2, 7.2], "optB88-vdW": [6.2, 7.3, 8.1], "RPBE": [7.7, 8.6, 9.2], "range": [2.9, 2.4, 2.0], "range_without_RPBE": [1.4, 1.1, 0.9]}}, "from_the_gas": {"about": "Of an ideal gas that is trapped at every collision, and then either leaves or takes this step, on 15 sites a nm².", "collisions_per_site_and_s_at_10_Pa": [15000.0, 14000.0, 13000.0], "log10_chance_per_collision": {"rev-vdW-DF2": [0.0, 0.0, 0.0], "r²SCAN+rVV10": [0.0, 0.0, 0.0], "optB88-vdW": [0.0, 0.0, 0.0], "RPBE": [0.0, 0.0, 0.0], "range": [0.0, 0.0, 0.0], "range_without_RPBE": [0.0, 0.0, 0.0]}}}, "in_rev-vdW-DF2": {"apart": {"CH2NH*": "C to 2 Mo; N to 2 Mo", "CHNH*": "C to 4 Mo; H to 1 Mo; N to 3 Mo", "H*": "H to 2 Mo"}, "along_the_path": {"before": {"eV_against_the_top_on_the_structures_mesh": -0.57, "parting_C1–H3_Å": 1.11, "bonded": "C to 2 Mo; N to 2 Mo"}, "top": {"eV_against_the_top_on_the_structures_mesh": 0.0, "parting_C1–H3_Å": 1.64, "bonded": "C to 2 Mo; H to 1 Mo; N to 2 Mo"}, "after": {"eV_against_the_top_on_the_structures_mesh": -0.66, "parting_C1–H3_Å": 2.97, "bonded": "C to 2 Mo; H to 2 Mo; N to 2 Mo"}}, "at_the_top": {"bonds_to_the_slab_Å": {"C1–Mo(s)": [2.09, 2.39], "H3–Mo(s)": [1.85], "N4–Mo(s)": [2.13, 2.35]}, "own_bonds_Å": {"C1–H2": 1.11, "C1–N4": 1.37, "N4–H5": 1.03}, "bader_charge_e": -0.94, "bader_charges_e": {"C1": 0.06, "H2": 0.03, "H3": -0.18, "N4": -1.19, "H5": 0.35}, "work_function_eV": {"clean": 4.27, "with_it": 3.93}, "d_band_centre_of_the_bonded_atoms_when_clean_eV": -0.13, "largest_move_of_a_slab_atom_Å": 0.11, "wavenumbers_cm-1": "985i 153 285 320 381 457 564 672 854 1125 1182 1310 1493 2854 3302", "structure_Å": "C1 0.00 0.00 1.47; H2 0.58 -0.21 2.39; H3 -0.01 1.62 1.20; N4 -1.27 -0.52 1.47; H5 -1.44 -1.13 2.28; Mo(s) -0.36 -1.09 -0.63; Mo(s) 1.28 0.91 0.09; Mo(s) -2.88 -0.51 0.07"}}, "notes": ["No barrier was sought between the gas and its adsorbed state."], "run_times": ["a search for a fragment's poses with the learned potential PET-MAD (89 atoms): 118 s on 16 vCPUs (Intel Xeon).", "a search for a step's saddles with the learned potential PET-MAD (89 atoms): 487 s on 16 vCPUs (AMD EPYC).", "rev-vdW-DF2 search for a saddle and its ends in our DFT code, with the learned potential PET-MAD choosing the steps (89 atoms): 788 s on 16 vCPUs (AMD EPYC).", "rev-vdW-DF2 relaxation of a slab in our DFT code (84 atoms): 71 s on 16 vCPUs (Intel Xeon).", "rev-vdW-DF2 single point on a slab in our DFT code, with a search for lower electronic states, 3 runs (84 to 89 atoms): 55 to 964 s each on 16 vCPUs (AMD EPYC, Intel Xeon).", "r²SCAN+rVV10 single point on a slab in our DFT code, with a search for lower electronic states, 2 runs (84 to 89 atoms): 183 to 993 s each on 16 vCPUs (AMD EPYC, Intel Xeon).", "optB88-vdW single point on a slab in our DFT code, with a search for lower electronic states, 2 runs (84 to 89 atoms): 81 to 90 s each on 16 vCPUs (AMD EPYC, Intel Xeon).", "RPBE single point on a slab in our DFT code, with a search for lower electronic states, 2 runs (84 to 89 atoms): 168 to 318 s each on 16 vCPUs (Intel Xeon).", "searches for saddles and their ends with a learned potential, and not DFT (89 atoms): 18 s on one shared H100.", "rev-vdW-DF2 force constants of an adsorbate by finite differences in our DFT code (89 atoms): 852 s on 16 vCPUs (AMD EPYC)."]}